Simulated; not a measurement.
{"formula": "CsSb(PO4)2", "space_group": "P-3", "property": "point defect", "of": {"defect": "Tm on Sb's site"}, "method": {"name": "HSE06 supercell at one k-point, with the atoms held where r²SCAN left them after a search in PBEsol, and corrected for its size, with the 4f electrons of Tm held in the core, as many as Tm³⁺ has", "program": "VASP 6.6.1, with our DFT code for the band gap and the permittivities, and pydefect 0.10.1 for the correction", "known_error": "This sort of defect wasn't checked systematically, but donors' levels deeper than 0.1 eV were 0.3 eV from measured ones on average, and anion vacancies' 0.5 eV; any level at which the 4f shell of Tm gains or loses an electron is missing, and so is any charge that needs one; it binds localised holes less deeply than our study in r²SCAN, by up to 2 eV in the widest gaps."}, "notes": ["Charges from 0 to −2 were calculated, in a supercell of 48 atoms whose images lie 9.7 Å apart. There, at one mean-value k-point, away from Γ, VASP relaxed ten defect structures with PBEsol, and then, with r²SCAN, the best at each charge that the defect held. A relaxation stops, often at its first step in the second functional, once it is predicted to gain under 4 meV more in the first or 8 meV in the second, and that gain is counted. One that runs out of steps may have up to 50 meV left. The size correction (after Kumagai and Oba) uses a static permittivity of 6.0 to 6.7 by axis.", "The 4f electrons of Tm are held in the core, so any band edge, level or trapping that they would bring is left out.", "Only the nearest neighbours are listed, so longer bonds may be left out.", "The remaining notes are on the crystal's structure and ground state.", "The gap in r²SCAN is typically 20 to 30% too narrow, by our tests."], "caution": "Some of these results are doubtful; see the notes after them.", "structure": {"cell": {"a": 4.851, "c": 9.269}, "sites": [["Cs", "1a", 0, 0, 0], ["Sb", "1b", 0, 0, 0.5], ["P", "2d", "1/3", "2/3", 0.3123], ["O", "2d", "1/3", "2/3", 0.1528], ["O", "6g", 0.0551, 0.3498, 0.3745]], "relaxed_in": "r²SCAN", "starting_structure": "a measured one from the Crystallography Open Database"}, "values": {"host_band_gap_eV": 5.24, "stable_charges": [0, -1, -2], "further_charges_may_be_stable": true, "transition_levels": [{"charges": "0/-1", "above_valence_band_eV": null, "below_conduction_band_eV": null}, {"charges": "-1/-2", "above_valence_band_eV": 1.6, "below_conduction_band_eV": 3.64}]}, "ground_state": {"method": "r²SCAN", "program": "our DFT code", "energy_above_hull_meV_per_atom": 0, "magnetic_order": "none"}, "notes_on_the_results": {"notes": ["VASP then ran HSE06 on two of the defect's structures and on the perfect cell, with the atoms held. Those are the states that were stable in r²SCAN or might become so, and the hybrid hasn't tested any other charge. The valence-band top is the perfect cell's highest level, moved by r²SCAN's step from its k-point to the true top, and the gap of 5.2 eV is HSE06's by our DFT code. These values leave out spin–orbit coupling, which hardly changes the ground state's gap.", "As the Fermi level rises through the gap, the defect's charge goes from 0 to −1, then −2. (0/−1) isn't settled: at a charge of 0, a further hole may well be held like the one before it, but this method can't show by how much. (−1/−2) lies 1.60 eV above the valence-band top and 3.64 eV below the conduction-band bottom. It isn't known whether the defect can turn positive.", "Counting from the valence-band top, the study from r²SCAN's energies, in the same gap, has (0/−1) not settled; (−1/−2) at 2.59 eV. That study's energy at a charge of −1 isn't plain r²SCAN's, whose self-interaction tends to spread a carrier. The trapped hole's energy is taken from its orbital, as calculated in the same structure without that carrier.", "At a charge of −2, it has 6 O at 2.19 Å, where Sb had 6 O at 1.96 Å. At a charge of −1, with one unpaired electron and 90% of the atoms' spin on two O, it has 6 O at 2.14 to 2.34 Å, where Sb had 6 O at 1.96 Å, and lies 0.3 Å off the site.", "With self-interaction taken out, the study in r²SCAN traps a hole 2.59 eV from the valence-band top, at a charge of −1. Methods can differ by half an eV or more on such a carrier, even on one structure.", "HSE06 often makes so wide a gap too narrow, by a few tenths of an eV or, in the widest, by over 2 eV, so levels may lie further from one edge or both than is given, and one just inside the true gap may be missed."]}, "run_times": {"this_property": ["Our DFT code, r²SCAN single point (12 atoms, 75 k-points): 6 s on 4 vCPUs (AMD EPYC).", "Our DFT code, HSE06 single point with band energies (12 atoms, 32 k-points, bands at 1 k-point): 22 s on 16 vCPUs (AMD EPYC).", "Our DFT code, r²SCAN single point with band energies (12 atoms, 144 k-points, bands at 4 k-points): 9 s on 4 vCPUs (AMD EPYC).", "Our DFT code, r²SCAN DFPT Γ-point phonons, permittivity and Born charges with their ground state (12 atoms, 75 k-points, further k-points of its own for the field's response): 21 s on 16 vCPUs (AMD EPYC).", "pydefect, finite-size charge corrections, 14 runs: 2 to 3 s each on 4 vCPUs (AMD EPYC), summing to 38 s.", "Its runs, timed or not, include those on the perfect crystal, and the semilocal search for the defect's structures."]}}